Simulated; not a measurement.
{"formula": "RbThS2F", "space_group": "P2_1/m", "property": "band gap", "method": {"name": "HSE06, without phonons or spin–orbit coupling, but for the values that name the coupling", "program": "dft", "known_error": "In our tests on 150 semiconductors to which it gave 1 to 4 eV, HSE06 missed the measured gap by 0.3 eV on average, and was up to about 1 eV too narrow in ionic ones."}, "notes": ["HSE06's band edges were sought on its k-mesh, at points where the ground state's bands lie at or near their edges, and where its own levels pointed to a narrower gap. So a place that symmetry doesn't fix is usually taken from those bands, and is only rough.", "The change that spin–orbit coupling makes to the gap is from HSE06 made self-consistent with it.", "Coordinates of k are in the reciprocal axes of the conventional cell."], "values": {"band_gap_eV": 3.93, "gap_type": "indirect, but nearly direct", "valence_top_at": "near k = (0.02, 0.26, −0.48)", "conduction_bottom_at": "zone-boundary point k = (0.5, 0, 0)", "least_direct_gap_eV": 3.95, "least_direct_gap_at": "Γ", "band_gap_with_spin_orbit_eV": 3.91, "least_direct_gap_with_spin_orbit_eV": 3.93}, "structure": {"cell": {"a": 7.884, "b": 4.188, "c": 9.036, "beta": 107.47}, "sites": [["Rb", "2e", 0.217, 0.25, 0.3034], ["Th", "2e", 0.3105, 0.25, 0.8158], ["S", "2e", 0.6775, 0.25, 0.3771], ["S", "2e", 0.6826, 0.25, 0.9676], ["F", "2e", 0.0224, 0.25, 0.7615]], "relaxed_in": "r²SCAN+rVV10", "starting_structure": "a calculated one from the Alexandria database"}, "ground_state": {"method": "r²SCAN+rVV10", "program": "dft", "energy_above_hull_meV_per_atom": 45, "band_gap_eV": 3.38, "band_gap_with_spin_orbit_eV": 3.36, "magnetic_order": "none"}, "run_times": {"this_property": ["HSE06 single point with band energies, 2 runs (10 atoms): 11 s (12 k-points, bands at 2 k-points) and 20 s (30 k-points, bands at 7 k-points) on 16 vCPUs (Intel Xeon).", "HSE06+SOC single point with band energies (10 atoms, 12 k-points, bands at 2 k-points): 53 s on 16 vCPUs (Intel Xeon).", "Together these used 22 vCPU-minutes."]}}